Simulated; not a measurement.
{"formula": "Ca8Pd5Au", "space_group": "I-4", "property": "plasma frequency and Fermi velocity", "method": {"name": "r²SCAN", "program": "The DFT code and BoltzTraP2 26.3.1", "known_error": "In our tests on 28 metals, its plasma frequencies missed the measured ones by 13% in the median and were mostly too high, most of all in the magnets Fe and FeSn, at 1.7 and 2.6 times the measured."}, "notes": ["BoltzTraP2 interpolated the bands from 657 irreducible k-points. The sums over the Fermi surface are at 300 K, without spin–orbit coupling. The plasma frequency is Drude's, unscreened. All electrons are taken to have one mean free path λ, which isn't calculated. Correlations that make electrons heavier are left out."], "values": {"plasma_frequency_eV": 2.97, "rms_fermi_velocity_1e5_m_per_s": 4.48, "resistivity_times_mean_free_path_1e-16_ohm_m2": 26.7}, "structure": {"cell": {"a": 8.892, "c": 8.841}, "sites": [["Ca", "8g", 0.0659, 0.3153, 0.9395], ["Ca", "8g", 0.0692, 0.1782, 0.3097], ["Pd", "2a", 0, 0, 0], ["Pd", "8g", 0.1277, 0.2488, 0.6245], ["Au", "2c", 0, 0.5, 0.25]], "relaxed_in": "r²SCAN", "starting_structure": "a calculated one from the Alexandria database"}, "ground_state": {"method": "r²SCAN", "program": "dft", "energy_above_hull_meV_per_atom": 66, "magnetic_order": "none"}, "notes_on_the_results": {"notes": ["On their own k-mesh, these sums have 0.42 states per eV and atom at the Fermi level.", "The resistivity times λ is 26.6 × 10⁻¹⁶ Ω m² in the ab plane and 26.9 along c, with a harmonic mean of 26.7."]}, "run_times": {"this_property": ["r²SCAN single point with band energies, 7 runs (14 atoms, 5×5×5 k-mesh): from 10 s (bands at 36 k-points) to 68 s (bands at 657 k-points) on 16 vCPUs, summing to 4.6 min.", "BoltzTraP2, band interpolation and Boltzmann transport, 4 runs (14 atoms, 7 bands): from 3 s (87 irreducible k-points) to 5 s (657 irreducible k-points) on 4 vCPUs (AMD EPYC), summing to 16 s.", "Together these used 75 vCPU-minutes."]}}